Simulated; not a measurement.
{"formula": "C4H6HgN8", "space_group": "I4_1/a", "property": "surface energy and band edges", "of": {"face": "(0 0 1)", "termination": "half a plane of Hg, with N at 0.14 Å, 2 N (out of N2H) at 0.77 Å, CN at 1.81 Å, H (out of N2H) at 2.27 Å, H at 2.57 Å, H at 2.68 Å, C at 2.77 Å, half a plane of Hg at 3.03 Å and N at 3.17 Å beneath it as cut"}, "method": {"name": "r²SCAN+rVV10 on a slab, with HSE06 for the band edges that are marked so", "program": "dft", "known_error": "In our tests on ten faces, ionisation energies were on average 0.4 eV off in HSE06 and 0.8 in r²SCAN, and up to 1.1 and 1.7 too low (MgO), and seven faces' affinities 0.3 and 0.4 eV off on average, and up to 0.9 and 1.2; the surface energy is untested."}, "notes": ["The band edges are the crystal's own, and leave out the face's states in the gap.", "The cut isn't flat, but goes round some atoms.", "The cut breaks 3.0 Hg–N (2.24 Å) bonds per nm², for the two new faces together.", "The slab is bare and stoichiometric. A learned potential (PET-OMat) chose its cut and starting positions, from which r²SCAN+rVV10 relaxed it, with its middle held. A reconstruction may have been missed.", "The values leave out spin–orbit coupling.", "The remaining notes are on the crystal's structure and ground state.", "The gap in r²SCAN+rVV10 is typically 20 to 30% too narrow, by our tests."], "caution": "Some of these results are doubtful; see the notes after them.", "structure": {"origin_choice": 2, "cell": {"a": 11.576, "c": 12.127}, "sites": [["Hg", "4a", 0, 0.25, 0.125], ["Hg", "4b", 0, 0.25, 0.625], ["C", "16f", 0.015, 0.0126, 0.2748], ["C", "16f", 0.1019, 0.0557, 0.3536], ["N", "16f", 0.0291, 0.4282, 0.1907], ["N", "16f", 0.0318, 0.0927, 0.7268], ["N", "16f", 0.1028, -0.0016, 0.8633], ["N", "16f", 0.1046, 0.0971, 0.8139], ["H", "16f", 0.1095, 0.1491, 0.3457], ["H", "16f", 0.0772, 0.0343, 0.4379], ["H", "16f", 0.1865, 0.0177, 0.3372]], "relaxed_in": "r²SCAN+rVV10", "starting_structure": "a measured one from the Crystallography Open Database", "slab": {"atoms": 228, "thickness_A": 18.2, "surface_cell": {"a": 11.58, "b": 11.58, "gamma": 90.0}}}, "values": {"surface_energy_J_per_m2": 0.32, "ionisation_energy_eV": 7.49, "electron_affinity_eV": 3.35, "ionisation_energy_hse06_eV": 8.17, "electron_affinity_hse06_eV": 2.76, "gap_at_face_eV": 3.57, "filled_surface_states_above_valence_top_eV": 0.57, "tensile_surface_stress_averaged_over_directions_N_per_m": -0.2, "outer_atoms_move_out_from_slab_middle_A": {"Hg": -1.33}}, "ground_state": {"method": "r²SCAN+rVV10", "program": "dft", "energy_above_hull_meV_per_atom": 317, "magnetic_order": "none"}, "notes_on_the_results": {"notes": ["Relaxing moves H atoms by up to 1.4 Å, so the values are of a face that has rearranged, and may no longer end as it was cut.", "The remaining notes are on the crystal's structure and ground state.", "Its cell's c ends 8% shorter than in the measured structure from which it began, which is beyond the usual error."]}, "run_times": {"this_property": ["The learned potential PET-OMat, first guess at the structure, which DFT may not use (76 atoms): 24 s on 4 vCPUs (Intel Xeon).", "The learned potential PET-OMat, screening and relaxations of candidate slabs, 6 runs: from 12 s (at most 128 atoms) to 26 min (at most 200 atoms, 4 faces) on 16 vCPUs, summing to 59 min.", "r²SCAN+rVV10 relaxation in a fixed cell, 6 runs (4 k-points, cell with vacuum): from 95 s (152 atoms, 13 steps) to 11 min (228 atoms, 16 steps) on 16 vCPUs, summing to 29 min.", "r²SCAN+rVV10 single point, 14 runs: from 11 s (76 atoms, 16 k-points) to 5.1 min (228 atoms, 25 k-points, cell with vacuum) on 16 vCPUs, summing to 16 min.", "r²SCAN+rVV10 single point with band energies, 4 runs: from 7 s (76 atoms, 2×2×2 k-mesh, bands at 1 k-point) to 2.4 min (228 atoms, 4 k-points, bands at 14 k-points, cell with vacuum) on 16 vCPUs (AMD EPYC), summing to 6.8 min.", "HSE06 single point with band energies (76 atoms, 2×2×2 k-mesh, bands at 1 k-point): 24 s on 32 vCPUs (AMD EPYC).", "HSE06 single point, 2 runs (152 atoms, cell with vacuum): 2.1 min (2 k-points) and 4.7 min (4 k-points) on 16 vCPUs (AMD EPYC).", "Together these used 32 vCPU-hours.", "These runs were for 4 cuts of its faces together."]}}